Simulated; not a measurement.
{"formula": "TbPdSn", "space_group": "Pnma", "property": "optical response and colour of a metal", "method": {"name": "r²SCAN", "program": "our DFT code", "known_error": "In our tests on 21 metals, its reflectance near 633 nm missed the measured one by 4 percentage points in the median, but by 19 to 28 in copper, TiN and AuAl₂, and in an earlier test by 38 in VN."}, "notes": ["The spectrum is that of independent particles, without local fields or spin–orbit coupling. The free electrons' damping isn't calculated, but taken as 0.1 eV. The transitions between bands are smeared by 0.1 eV, and their lifetimes, which would smooth peaks and dips, are left out.", "A reflectance is a flat surface's at normal incidence, and the colour is that of its mirror reflection in daylight. They and ε are means over polarisations. The film is free-standing and has that mean ε, and the sunlight is AM1.5G. The sphere is far smaller than the wavelength, and a value for a range is a mean over photon energy.", "The 4f electrons of Tb are held in the core, so every transition from or to them is missing.", "The lowest plasmon is taken as the first energy at which ε₁ rises through zero with an ε₂ under 2, or under 5 if that zero is sharp. The strongest peak of energy loss can lie far higher. Over 8 eV ε₁ often grazes zero, so the plasmon can be many eV wide, and another zero could have counted. Its energy hasn't been tested against measurement.", "The remaining notes are on the crystal's structure and ground state.", "A real form can lie above another if it is made at high pressure or temperature. DFT can also misrank two forms, as r²SCAN puts rutile above anatase, and hcp Co above bcc.", "Tb is calculated as trivalent, with its 4f electrons held in the core, so their moment and levels are left out. Its PAW file is pslibrary's, regenerated with an added f projector that was set by agreement with VASP.", "The ground state's values with spin–orbit coupling are our DFT code's without it, plus the changes that VASP finds in r²SCAN, since our DFT code can't add it with our PAW files that hold 4f electrons in the core."], "structure": {"cell": {"a": 7.237, "b": 4.624, "c": 7.926}, "sites": [["Tb", "4c", 0.0097, 0.25, 0.2069], ["Pd", "4c", 0.2975, 0.25, 0.9166], ["Sn", "4c", 0.195, 0.25, 0.588]], "relaxed_in": "r²SCAN", "starting_structure": "a calculated one from the Materials Project"}, "values": {"unscreened_plasma_energy_of_free_electrons_eV": 3.75, "least_unscreened_plasma_energy_over_polarisations_eV": 3.48, "polarisation_of_plasmon_and_onset": "along b", "lowest_plasmon_eV": 13.75, "interband_onset_eV": null, "reflectance_percent": {"450 nm": 38, "550 nm": 42, "633 nm": 48, "650 nm": 49}, "permittivity_at_633_nm": {"ε1": 0.51, "ε2": 13}, "interband_ε2": {"0.5 eV": 32, "0.75 eV": 19, "1 eV": 18, "1.25 eV": 19, "1.5 eV": 18, "2 eV": 13, "3 eV": 10, "5 eV": 8.4}, "colour_CIELAB": {"L*": 71, "a*": 4, "b*": 5, "C*": 7}, "sunlight_absorbed_by_an_opaque_piece_percent": 50, "daylight_through_a_10_nm_film_percent": 37, "width_of_hyperbolic_range_eV": 0.0, "absorption_of_a_small_sphere_in_water_um2_per_um3": {"400 to 700 nm": 18, "700 to 1350 nm": 7.4}, "mean_interband_ε2_from_800_to_2500_nm": 20}, "ground_state": {"method": "r²SCAN", "program": "our DFT code", "energy_above_hull_meV_per_atom": 7, "magnetic_order_without_4f_moments": "none"}, "notes_on_the_results": {"notes": ["The free electrons' plasma energy is 3.75 eV (3.5 along a, 4.2 along b and 3.5 along c). The plasmon is given for light polarised along b, where the crystal conducts best. That polarisation's ε₁ first rises through zero at 1.25 eV, but with an ε₂ of 12 that is too damped to count as a plasmon. The lowest zero that is sharp, or has little loss, is the plasmon at 13.75 eV.", "For light polarised along b, the ε₂ of the transitions between bands is already over 1 at 0.3 eV, the lowest energy that is looked at, so no onset is given. A clear window, in which it stays under 1 just above the plasmon, is looked for only where the plasmon lies under 5 eV.", "At 633 nm, by axis, ε is −5.7 + 13i along a, 1.1 + 11i along b and 6.2 + 17i along c. Depending on the polarisation, it reflects 57% along a, 41% along b and 46% along c, a contrast of 16 points.", "The absorption of a small sphere of it in water has no strong, clear peak between 0.5 and 5 eV, but rises to 60 μm² per μm³ by 5 eV. The sphere's plasmon needs ε₁ near −3.5 and a small ε₂.", "From 1.28 eV to 2.37 eV, ε₁ is negative for one polarisation and positive for another, and that is the widest of several such stretches. But to count as hyperbolic it has to be larger in size than ε₂ in both, and no such range is 0.05 eV wide. Within that stretch it comes nearest at 1.88 eV, where ε is −6.5 + 15i along a, 0.98 + 12i along b and 6.4 + 16i along c.", "The remaining notes are on the crystal's structure and ground state.", "The crystal lies 7 meV per atom above another structure of this formula, one built by analogy with a form of TbPtSn, in space group P-62m."]}, "run_times": {"this_property": ["Our DFT code, r²SCAN single point with independent-particle optics (12 atoms, 224 k-points, 115 empty bands): 51 min on 4 vCPUs (AMD EPYC)."]}}